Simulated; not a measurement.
{"fragment": "Ir(CF3C(O)CC(CF3)O)(CO)2", "formula": "IrC7O4F6", "face": "Ir(100)", "about": "Part of a network of reactions for the thermal atomic layer deposition of Ir on itself. The slab was cut from the crystal at rev-vdW-DF2's lattice (a = 3.859 Å), and is 7.7 Å thick, with its lowest 60% of atoms held. In rev-vdW-DF2 its surface energy is 22% above that of the lowest face that was tried, (111). In rev-vdW-DF2's tests of this slab with Cl, CO and an adatom, a finer k-mesh than the energies' moved an energy of adsorption by up to 0.009 eV (0.5%), a wider cell (where the site was the same) by 0.02 eV (0.9%), and more held layers by 0.06 eV (3.3%), where the percentages are of those energies' mean size. This face is as it was cut. A real clean Ir(100) takes on a denser, nearly hexagonal top layer, which many adsorbates undo, and which wasn't calculated.", "method": "Plane-wave PAW DFT. rev-vdW-DF2 made the structures and vibrations, from starts that learned potentials proposed, and r²SCAN+rVV10, optB88-vdW and RPBE are single points on those structures. optB88-vdW is close kin to rev-vdW-DF2, so their agreement shows little, and RPBE has no dispersion, so it binds large fragments too weakly. A star marks what is adsorbed. Each fragment is alone in its cell on a clean face, where a film that grows is crowded and rough. Energies are electronic, with no zero-point energy unless they say so. The slab is Ir125, with its lowest 75 atoms held, in a cell of 1.86 nm² by 25 Å, with a dipole correction. Its k-mesh is 2×2 shifted for structures and 3×3 shifted for energies, which are extrapolated from a Gaussian smearing of 0.2 eV. Each energy had a search for lower electronic states. rev-vdW-DF2's also tested for a magnet, and the other methods have spin only where it found one. Free molecules and solids were relaxed in rev-vdW-DF2 too, in cells and meshes of their own, and each method has one cutoff for them and the slab. Atoms count as bonded within 1.22 times the sum of their covalent radii plus 0.1 Å, and hollows of different stacking aren't told apart. Wavenumbers are with the slab held still, so by the reduced mass the stretch of a bond to one of its atoms is too low, by up to about half where that atom is much the lighter.", "search": "The learned potential PET-MAD relaxed 112 starts, which were made by docking it at random sites. It then tried 96 changes to the lowest. Another learned potential relaxed 144 more starts. DFT relaxed 5 of the proposed structures. Its state came from none of those searches' starts, but from a second search or a saddle's descent.", "known_errors": ["Against 9 binding energies of H, O and small molecules on Ru, Rh and Ir, derived from measurements, the mean absolute error was 0.33 eV (29% of the mean size) in rev-vdW-DF2, 0.49 (43%) in r²SCAN+rVV10, 0.33 (29%) in optB88-vdW and 0.29 (25%) in RPBE. In rev-vdW-DF2, all of them were too strong. RPBE's error is mostly that of NH₃ and two alkanes, which it binds too weakly or not at all. In rev-vdW-DF2, 7 differences between them of over 0.2 eV (0.61 on average) were 25% off, and 100% had the right sign. So rev-vdW-DF2 missed our pass mark (0.2 eV and 25%, with differences under 50% off and 85% right in sign). Trends between faces are barely tested. No measured case had a halogen, a precursor or a large ligand, or was on Mo or a compound.", "In all 26 whole reactions that were checked against tabulated enthalpies (of metal halides, carbonyls and RuO₄), all four methods put the way from the gaseous precursor to the film too far uphill, by a mean 1.6 to 1.9 eV a molecule (47% to 57% of the mean size). Their spread doesn't show this error, and how it's shared among the steps is unknown.", "A random 75 early fragments were searched again, about three times as hard and from another seed. In rev-vdW-DF2 that found a state over 0.1 eV lower (3% of a mean formation energy) in 6 of them, by at most 0.8 eV. The larger ones among them had had about 50 to 65 starts on PET-MAD, where later ones have 112."], "first_starts_that_became_something_else_on_PET-MAD": {"Ir(CF3C(O)CC(CF3)O)(CO)* + CO*": 7, "Ir(CF2C(O)CC(CF3)O)(CO)2* + F*": 6, "Ir(CF3C(O)CC(CF)O)(CO)2* + 2 F*": 3, "Ir(CF3C(O)CC(CF3)O)C(CO)* + O*": 1, "others": 2}, "formation_energy_eV": {"reaction": "Ir(solid) + 7 CH4(g) + 4 H2O(g) + 6 HF(g) → Ir(CF3C(O)CC(CF3)O)(CO)2* + 21 H2(g)", "rev-vdW-DF2": 10.87, "r²SCAN+rVV10": 11.52, "optB88-vdW": 10.39, "RPBE": 14.83, "range": "4.44 eV, 37% of their mean size (1.13 eV without RPBE)", "signs": "agree"}, "in_rev-vdW-DF2": {"bonded": "Ir to 4 Ir; O to 1 Ir; C to 1 Ir (×2); O to 2 Ir", "bonds_to_the_slab_Å": {"Ir1–Ir(s)": [2.68, 2.72, 2.72, 2.74], "O6–Ir(s)": [2.09], "C8–Ir(s)": [2.05], "C9–Ir(s)": [2.21], "O10–Ir(s)": [2.07, 2.22]}, "own_bonds_Å": {"Ir1–C2": 1.89, "C2–O3": 1.15, "Ir1–C4": 1.89, "C4–O5": 1.15, "O6–C7": 1.27, "Ir1–C8": 2.21, "C7–C8": 1.46, "C8–C9": 1.5, "C9–O10": 1.42, "C9–C11": 1.54, "C11–F12": 1.35, "C11–F13": 1.35, "C11–F14": 1.35, "C7–C15": 1.55, "C15–F16": 1.35, "C15–F17": 1.34, "C15–F18": 1.35}, "bader_charge_e": -0.86, "bader_charges_e": {"Ir1": 0.41, "C2": 0.99, "O3": -1.08, "C4": 0.96, "O5": -1.08, "O6": -1.03, "C7": 0.83, "C8": -0.21, "C9": 0.4, "O10": -0.91, "C11": 1.77, "F12": -0.63, "F13": -0.64, "F14": -0.61, "C15": 1.8, "F16": -0.61, "F17": -0.63, "F18": -0.61}, "work_function_eV": {"clean": 5.81, "with_it": 5.96}, "d_band_centre_of_the_bonded_atoms_when_clean_eV": -2.03, "largest_move_of_a_slab_atom_Å": 0.13, "wavenumbers_cm-1": "40 52 52 55 62 67 81 86 91 100 106 131 136 137 163 174 190 235 254 276 344 379 402 410 412 436 462 472 480 485 488 497 508 517 572 575 641 673 698 708 761 813 934 1012 1076 1081 1114 1116 1152 1190 1249 1400 2000 2034", "poses_and_their_eV_above_it_on_the_structures_mesh": [["Ir to 4 Ir; O to 1 Ir; C to 1 Ir (×2); O to 2 Ir", 0.0], ["Ir to 4 Ir; C to 1 Ir (×2); O to 1 Ir; C to 2 Ir", 0.22], ["Ir to 4 Ir; C to 1 Ir; O to 2 Ir; C to 2 Ir", 0.28], ["Ir to 4 Ir; C to 1 Ir (×2); O to 2 Ir; C to 2 Ir", 0.29]], "structure_Å": "Ir1 0.00 0.00 1.93; C2 -1.38 -0.35 3.17; O3 -2.24 -0.52 3.92; C4 0.93 1.29 2.94; O5 1.42 2.11 3.59; O6 3.48 -1.40 2.13; C7 2.36 -1.66 2.67; C8 1.12 -1.91 1.94; C9 0.32 -3.18 1.90; O10 -1.05 -2.96 1.60; C11 0.35 -4.13 3.12; F12 1.63 -4.33 3.53; F13 -0.19 -5.34 2.84; F14 -0.35 -3.62 4.15; C15 2.47 -1.55 4.21; F16 2.99 -0.34 4.54; F17 1.28 -1.67 4.83; F18 3.30 -2.49 4.69; Ir(s) -1.50 -1.37 0.12; Ir(s) -1.48 1.34 0.05; Ir(s) 1.27 -1.40 -0.03; Ir(s) 1.27 1.37 0.01; Ir(s) 3.97 -1.41 0.09; Ir(s) 1.21 -4.10 0.10; Ir(s) -1.52 -4.23 0.04"}, "run_times": ["a search for a fragment's poses with the learned potential PET-MAD (143 atoms): 1,511 s on 16 vCPUs (AMD EPYC).", "relaxations with a learned potential, and not DFT (143 atoms): 50 s on one shared H100.", "rev-vdW-DF2 relaxation of a slab, 6 runs (125 to 143 atoms): 186 to 764 s each on 16 vCPUs (AMD EPYC, Intel Xeon).", "a run of the DFT code that needed more memory, 2 runs (125 to 143 atoms): 450 to 680 s each on 16 vCPUs (Intel Xeon).", "rev-vdW-DF2 single point on a slab, with a search for lower electronic states, 2 runs (125 to 143 atoms): 863 to 1,043 s each on 32 vCPUs (Intel Xeon).", "r²SCAN+rVV10 single point on a slab, with a search for lower electronic states, 2 runs (125 to 143 atoms): 405 to 1,665 s each on 16 vCPUs (AMD EPYC, Intel Xeon).", "optB88-vdW single point on a slab, with a search for lower electronic states, 2 runs (125 to 143 atoms): 155 to 179 s each on 16 vCPUs (AMD EPYC).", "RPBE single point on a slab, with a search for lower electronic states, 2 runs (125 to 143 atoms): 226 to 231 s each on 16 vCPUs (AMD EPYC, Intel Xeon).", "rev-vdW-DF2 single point on a slab, with a search for lower electronic states (125 atoms): 291 s on 16 vCPUs (Intel Xeon).", "rev-vdW-DF2 force constants of an adsorbate by finite differences in the DFT code, 3 runs (143 atoms): 1,674 to 1,910 s each on 16 vCPUs (AMD EPYC)."]}